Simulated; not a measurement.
{"formula": "Rb2AgSb", "space_group": "Cmcm", "property": "relaxed structure and formation energy", "method": {"name": "r²SCAN+rVV10", "program": "dft"}, "notes": ["A learned potential took the relaxation's first steps, and DFT finished it. No distortion of lower symmetry was looked for, except any that an order of spins or orbitals brings, so the crystal may be unstable against one.", "The values with spin–orbit coupling rest on a further run, with no atom moved. All the others leave it out.", "The hull is built from a list of measured and predicted phases of these elements, in the same method. Most of those were relaxed by a learned potential and then loosely by DFT, which in a few left the potential's cell as it was.", "In our tests the cohesive energies of 22 transition metals missed by 0.4 eV per atom on average, and a compound carries its elements' errors in proportion.", "The formation energy is relative to bcc Rb, fcc Ag and rhombohedral Sb.", "Our list of phases has no other structure of this formula, so none was compared.", "The gap in r²SCAN+rVV10 is typically 20 to 30% too narrow, by our tests."], "values": {"formation_energy_eV_per_atom": -0.467, "energy_above_hull_meV_per_atom": 0, "cohesive_energy_eV_per_atom": 2.37, "band_gap_eV": 1.48, "gap_is_direct": false, "least_direct_gap_eV": 1.51, "density_g_per_cm3": 4.51, "volume_Å3_per_atom": 36.85, "magnetic_order": "none", "formation_energy_with_spin_orbit_eV_per_atom": -0.466, "band_gap_with_spin_orbit_eV": 1.46, "least_direct_gap_with_spin_orbit_eV": 1.49, "dimensions_of_bonding": 3, "is_polar": false, "nearest_neighbours_Å": {"Ag–Sb": 2.69, "Rb–Rb": 3.7}, "neighbours": {"Rb": "7 Rb at 3.70 to 4.55 Å, 4 Sb (1 at 3.70, 1 at 3.78 and 2 at 3.80 Å) and 4 Ag (2 at 3.83 and 2 at 4.13 Å)", "Ag": "2 Sb at 2.69 Å (180° apart), 2 Ag at 3.22 Å and 8 Rb (4 at 3.83 and 4 at 4.13 Å)", "Sb": "2 Ag at 2.69 Å (73° apart) and 8 Rb (2 at 3.70, 2 at 3.78 and 4 at 3.80 Å)"}, "lowest_mixture_of_other_formulas": [{"formula": "Rb5AgSb2", "space_group": "R-3m", "share_of_atoms": 0.5, "formation_energy_eV_per_atom": -0.5, "structure_is_from": "Alexandria"}, {"formula": "Rb3Ag3Sb2", "space_group": "R-3m", "share_of_atoms": 0.5, "formation_energy_eV_per_atom": -0.391, "structure_is_by_analogy": true}], "energy_above_that_mixture_meV_per_atom": -21}, "structure": {"cell": {"a": 10.888, "b": 8.404, "c": 6.443}, "sites": [["Rb", "8g", 0.17, 0.3505, 0.25], ["Ag", "4a", 0, 0, 0], ["Sb", "4c", 0, 0.7433, 0.25]], "relaxed_in": "r²SCAN+rVV10", "before_relaxation": {"source": "a calculated one, made by putting other elements into a structure from the Materials Project or the Crystallography Open Database and relaxing it with the learned potential PET-OMat", "space_group": "Cmcm", "cell": {"a": 11.23, "b": 8.444, "c": 6.701}, "sites": [["Rb", "8g", 0.1701, 0.3475, 0.25], ["Ag", "4a", 0, 0, 0], ["Sb", "4c", 0, 0.7456, 0.25]]}}, "notes_on_the_results": {"notes": ["The relaxed crystal is itself among the listed phases, one built by analogy with a form of K₂AgSb.", "No moments survive from a start with parallel spins.", "The band gap is indirect, from the zone-boundary point k = (1, 0, 0) to Γ. The least direct gap lies at Γ. Here k is in the reciprocal axes of the conventional cell."], "on_the_method": {"known_error": "On compounds with a large volume per atom in our tests, it missed measured formation enthalpies by 0.06 eV per atom and volumes by 1.7% on average. Its competing phases and elements may have used any of our builds. Put on one zero, their energies agreed within 0.13 meV per atom in nine of ten, but about one magnetic run in fifty ended in another state."}}, "run_times": {"relaxation_and_ground_state": ["The learned potential PET-MAD, first guess at the structure, which DFT may not use (8 atoms): 12 s on 4 vCPUs (Intel Xeon).", "r²SCAN+rVV10 single point, 2 runs (8 atoms): 10 s (3×3×3 k-mesh) and 13 s (36 k-points, spin-polarised) on 4 vCPUs (Intel Xeon).", "r²SCAN+rVV10 relaxation (8 atoms, 36 k-points, 6 steps): 26 s on 4 vCPUs (Intel Xeon).", "r²SCAN+rVV10 relaxation (8 atoms, 144 k-points, 4 steps): 9 s on 16 vCPUs (AMD EPYC).", "r²SCAN+rVV10 single point with band energies, 2 runs (8 atoms, 36 k-points): 15 s (bands at 18 k-points) and 17 s (bands at 55 k-points) on 4 vCPUs (Intel Xeon).", "r²SCAN+rVV10+SOC single point with band energies (8 atoms, 3×3×3 k-mesh, bands at 11 k-points): 7 s on 16 vCPUs (Intel Xeon).", "Together these used 10 vCPU-minutes."]}}